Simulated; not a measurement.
{"formula": "Li2CrO4", "space_group": "R-3", "property": "orbital make-up of the electronic states", "method": {"name": "r²SCAN, with Löwdin's projections of the states", "program": "our DFT code", "known_error": "In our tests on 61 crystals, our DFT code and VASP agreed within 0.05 eV on a centre and 1 point on a share nine times in ten, but another choice of orbitals often changes a share by 10 to 60% of itself, and typically moves a centre by 0.1 eV, or by 0.3 for an early metal's d and 0.7 for a metal's p."}, "notes": ["Our DFT code projects the states on free atoms' orbitals, made orthogonal by Löwdin's method, and our own script averages over energy, so counts and shares are approximate.", "A shell's centre is the mean energy of the middle 80% of its filled states, over all its element's atoms, and its marks are the means around their 10% and 90% points. Its count includes its share of the bonds, so a formally empty shell has one too.", "What a shell has below the lowest energy that is counted, as in the 2s bands of N, O and F, is left out, so its count can be short.", "Energies are from the valence-band top, and states are counted down to −12 eV. A shell may have gaps between its marks, so its centre is a mean and needn't be a level. Weight in a distant band can pull a mark far out, and the centre too.", "The shares of the highest filled and the lowest empty state are means over any states that are degenerate with them. Those within 0.3 eV can differ, since a flatter band nearby can outweigh that state.", "The rest of the states lies in shells that aren't named, such as most elements' outer s, or in no orbital, as between the atoms. Most metals' empty p shells aren't projected on, so their neighbours' counts and shares take in part of that weight.", "The remaining notes are on the crystal's structure and ground state.", "In a chromate or an alkali metal's vanadate, the gap in r²SCAN can be too wide, as four were by 15 to 23% in our tests."], "structure": {"cell": {"a": 13.947, "c": 9.311}, "sites": [["Li", "18f", 0.0164, 0.2086, 0.0853], ["Li", "18f", 0.0183, 0.2127, 0.4173], ["Cr", "18f", 0.0135, 0.2104, 0.7503], ["O", "18f", 0.0044, 0.3231, 0.751], ["O", "18f", 0.0767, 0.2056, 0.8963], ["O", "18f", 0.0806, 0.2088, 0.6062], ["O", "18f", 0.1035, 0.216, 0.2516]], "relaxed_in": "r²SCAN", "starting_structure": "a measured one from the Crystallography Open Database"}, "values": {"filled_shells": {"Cr 3d": {"electrons_per_atom": 3.9, "centre_eV": -3.47, "lower_mark_eV": -3.9, "upper_mark_eV": -2.9}, "O 2p": {"electrons_per_atom": 4.8, "centre_eV": -1.83, "lower_mark_eV": -3.7, "upper_mark_eV": -0.2}}, "shares_within_0.3_eV_of_the_valence_band_top_percent": {"O 2p": 99, "Cr 3d": 1, "the rest": 1}, "shares_within_0.3_eV_of_the_conduction_band_bottom_percent": {"Cr 3d": 54, "O 2p": 39, "the rest": 7}, "shares_of_the_highest_filled_state_percent": {"O 2p": 98, "Cr 3d": 1, "the rest": 1}, "shares_of_the_lowest_empty_state_percent": {"Cr 3d": 56, "O 2p": 37, "the rest": 8}}, "ground_state": {"method": "r²SCAN", "program": "our DFT code", "energy_above_hull_meV_per_atom": 0, "magnetic_order": "none"}, "run_times": {"this_property": ["Our DFT code, r²SCAN single point with density of states (42 atoms, 4×4×4 k-mesh, 8×8×8 k-mesh for the density of states): 61 s on 16 vCPUs (AMD EPYC)."]}}